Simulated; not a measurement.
{"formula": "FrHS2O6F2", "space_group": "C2/c", "property": "spin–orbit splittings at the band edges", "method": {"name": "r²SCAN with spin–orbit coupling", "program": "dft", "known_error": "In our tests on 11 semiconductors with no atom heavier than tellurium, r²SCAN's split-off energies were typically 5% under the measured ones (in Carrier and Wei, arXiv:cond-mat/0403409), while its gaps are usually too narrow, and its spin splittings have had only one test against measurement (Sakano et al., arXiv:1205.3005)."}, "notes": ["The bands, and so the gap, were made self-consistent with spin–orbit coupling, with no atom moved.", "The crystal has an inversion, which with time reversal keeps every level twofold, so no band's spins are split.", "The remaining notes are on the crystal's structure and ground state.", "Nearly all the compounds of Fr from which the hull is built are copies of like elements' compounds, so a missing competing phase is likelier than usual.", "The gap in r²SCAN is typically 20 to 30% too narrow, by our tests."], "structure": {"cell": {"a": 13.908, "b": 7.782, "c": 9.627, "beta": 129.74}, "sites": [["Fr", "4e", 0, 0.1163, 0.25], ["H", "4c", 0.25, 0.25, 0], ["S", "8f", 0.1719, 0.3477, 0.7211], ["O", "8f", 0.0781, 0.2177, 0.6483], ["O", "8f", 0.2197, 0.3847, 0.6301], ["O", "8f", 0.227, 0.1649, 0.0797], ["F", "8f", 0.1043, 0.4803, 0.2053]], "relaxed_in": "r²SCAN", "starting_structure": "a guess, made by putting other elements into another crystal's structure, with its cell estimated from like compounds, by learned potentials and a fit to DFT's volumes"}, "values": {"r²SCAN_gap_without_the_coupling_eV": 6.44, "r²SCAN_gap_with_the_coupling_eV": 6.42, "valence_top_at": "Γ", "conduction_bottom_at": "Γ", "valence_spin_splitting_meV": 0, "valence_spin_splitting_coefficient_α_eV_Å": 0, "conduction_spin_splitting_meV": 0, "conduction_spin_splitting_coefficient_α_eV_Å": 0}, "ground_state": {"method": "r²SCAN", "program": "dft", "energy_above_hull_meV_per_atom": 0, "magnetic_order": "none"}, "notes_on_the_results": {"notes": ["Without the coupling, neither edge is a threefold level that lies clear of the other bands, so no split-off energy is given."]}, "run_times": {"this_property": ["r²SCAN+SOC single point with band energies (24 atoms, 3×3×3 k-mesh, with a search for the band edges over many further k-points): 18 min on 16 vCPUs (Intel Xeon)."]}}